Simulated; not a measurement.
{"formula": "MgIrAl5", "space_group": "P4/mmm", "property": "electric field gradients and quadrupole couplings", "method": {"name": "r²SCAN", "program": "dft", "known_error": "These runs use's own PAW data, which differ from the ground state's."}, "notes": ["The gradients are for atoms at rest. Vzz is the tensor's principal value of largest size. A coupling is the size of eQVzz/h, for the isotope's tabulated quadrupole moment Q (Stone, IAEA, INDC(NDS)-0833, 2021). A site's number counts its element's sites in the structure's order.", "Spin–orbit coupling is left out, which can move the gradients at and beside Ir. In our tests it moved some heavy elements' by next to nothing, and Bi's in Bi₂Se₃ by over half."], "caution": "Some of these results are doubtful; see the notes after them.", "values": {"sites": {"Mg": {"Vzz_1e21_V_per_m2": 0.2, "asymmetry": 0.0, "isotope": "25Mg", "quadrupole_coupling_size_MHz": 0.956, "highest_NQR_line_MHz": 0.287}, "Ir": {"Vzz_1e21_V_per_m2": 14.8, "asymmetry": 0.0, "Vzz_axis": "along c", "isotope": "191Ir", "quadrupole_coupling_size_MHz": 292, "highest_NQR_line_MHz": 146}, "Al1": {"Vzz_1e21_V_per_m2": -1.13, "asymmetry": 0.0, "isotope": "27Al", "quadrupole_coupling_size_MHz": 4.02, "highest_NQR_line_MHz": 1.21}, "Al2": {"Vzz_1e21_V_per_m2": -3.65, "asymmetry": 0.96, "isotope": "27Al", "quadrupole_coupling_size_MHz": 12.9, "highest_NQR_line_MHz": 3.44}}}, "structure": {"cell": {"a": 4.27, "c": 6.503}, "sites": [["Mg", "1a", 0, 0, 0], ["Ir", "1b", 0, 0, 0.5], ["Al", "1c", 0.5, 0.5, 0], ["Al", "4i", 0, 0.5, 0.2933]], "relaxed_in": "r²SCAN", "starting_structure": "a guess, made by putting other elements into a known structure and scaling its cell"}, "ground_state": {"method": "r²SCAN", "program": "dft", "energy_above_hull_meV_per_atom": 51, "magnetic_order": "none"}, "notes_on_the_results": {"notes": ["By Löwdin's projections in the DFT code, Ir's d orbitals hold 8.27 electrons, and dxy + dx²−y² − (dxz + dyz)/2 − dz² is −0.04, with z along the axis of Vzz. These counts move charge from anions to cations, so they compare only between sites with like neighbours, and to about 0.03 electron. A positive imbalance makes Vzz more positive, but uneven p orbitals, which aren't counted, often outweigh it.", "The gradient at Ir is less sure than the known error says.", "At Mg, Al1 and Al2, a coarser mesh of k-points may change the gradient by up to a quarter, or by 0.04 × 10²¹ V/m² where it is small.", "Where the asymmetry is near 1, Vzz's sign and axis say little."]}, "run_times": {"this_property": ["r²SCAN single point with electric field gradients (7 atoms, 3,388 k-points): 18 s on 4 vCPUs (Intel Xeon).", "r²SCAN single point with electric field gradients on a coarser k-mesh as a check (7 atoms, 1,536 k-points): 14 s on 4 vCPUs (Intel Xeon).", "r²SCAN single point (7 atoms, 720 k-points): 13 s on 4 vCPUs (AMD EPYC).", "Together these used 3.0 vCPU-minutes."]}}